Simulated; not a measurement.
{"formula": "Sc4SiC2Sb", "space_group": "P-6m2", "property": "orbital make-up of the electronic states", "method": {"name": "r²SCAN, with Löwdin's projections of the states", "program": "our DFT code", "known_error": "In our tests on 61 crystals, our DFT code and VASP agreed within 0.05 eV on a centre and 1 point on a share nine times in ten, but another choice of orbitals often changes a share by 10 to 60% of itself, and typically moves a centre by 0.1 eV, or by 0.3 for an early metal's d and 0.7 for a metal's p."}, "notes": ["Our DFT code projects the states on free atoms' orbitals, made orthogonal by Löwdin's method, and our own script averages over energy, so counts and shares are approximate.", "A shell's centre is the mean energy of the middle 80% of its filled states, over all its element's atoms, and its marks are the means around their 10% and 90% points. Its count includes its share of the bonds, so a formally empty shell has one too.", "Energies are from the Fermi level, and states are counted down to −17 eV. A shell may have gaps between its marks, so its centre is a mean and needn't be a level. Weight in a distant band can pull a mark far out, and the centre too.", "Densities of states are of both spins, and are converged to about 5%, except beside narrow peaks and in dips. Those at the Fermi level are averaged over about 0.1 eV, so beside a steep edge they take in its tail.", "The rest of the states lies in shells that aren't named, such as most elements' outer s, or in no orbital, as between the atoms. Most metals' empty p shells aren't projected on, so their neighbours' counts and shares take in part of that weight.", "The d shell of Sc is wide enough to take in part of the neighbours' states, so its weight in the filled states and at the Fermi level can be too high.", "These states are calculated without spin–orbit coupling, which would split Sb 5p."], "structure": {"cell": {"a": 3.367, "c": 14.015}, "sites": [["Sc", "2g", 0, 0, 0.3261], ["Sc", "2h", "1/3", "2/3", 0.1523], ["Si", "1a", 0, 0, 0], ["C", "2i", "2/3", "1/3", 0.2442], ["Sb", "1d", "1/3", "2/3", 0.5]], "relaxed_in": "r²SCAN", "starting_structure": "a calculated one from the Open Quantum Materials Database"}, "values": {"filled_shells": {"Sc 3d": {"electrons_per_atom": 1.7, "centre_eV": null, "lower_mark_eV": null, "upper_mark_eV": -1.0}, "Si 3p": {"electrons_per_atom": 3.0, "centre_eV": -2.01, "lower_mark_eV": -4.7, "upper_mark_eV": -0.8}, "C 2p": {"electrons_per_atom": 3.5, "centre_eV": -2.04, "lower_mark_eV": -3.4, "upper_mark_eV": -1.3}, "Sb 5s": {"electrons_per_atom": 1.7, "centre_eV": -9.63, "lower_mark_eV": -11.6, "upper_mark_eV": -5.5}, "Sb 5p": {"electrons_per_atom": 3.6, "centre_eV": -3.18, "lower_mark_eV": null, "upper_mark_eV": -1.0}}, "states_at_the_fermi_level_per_eV_per_atom": 0.27, "mean_states_per_eV_per_atom_in_ranges_from_the_fermi_level": {"−1.5 to 0 eV": 0.52, "−0.3 to 0 eV": 0.21, "0 to 0.3 eV": 0.33, "0 to 1.5 eV": 0.42}, "shares_at_the_fermi_level_percent": {"Sc 3d": 63, "Si 3p": 15, "Sb 5p": 14, "C 2p": 1, "Sb 5s": 1, "the rest": 5}, "states_at_the_fermi_level_per_eV_per_atom_of_its_element": {"Sc 3d": 0.34, "Si 3p": 0.33, "C 2p": 0.015, "Sb 5s": 0.015, "Sb 5p": 0.31}}, "ground_state": {"method": "r²SCAN", "program": "our DFT code", "energy_above_hull_meV_per_atom": 61, "magnetic_order": "none"}, "notes_on_the_results": {"notes": ["Part of Sc 3d lies far down, among the s bands, which pull its lower mark down to −7.6 eV, and can pull its centre too, which comes out at −2.37 eV, so neither is given as a value.", "Part of Sb 5p lies far down, among the s bands, which pull its lower mark down to −6.1 eV, so that isn't given as a value.", "Within 1.5 eV of the Fermi level the density of states, per eV and atom and averaged over about 0.1 eV, is highest (2.06) at −1.40 eV. It stays above half of that from −1.93 to −1.27 eV, which reaches beyond those 1.5 eV. Within 1.5 eV of the Fermi level it is lowest (0.16) at −0.55 eV."]}, "run_times": {"this_property": ["Our DFT code, r²SCAN single point with density of states (8 atoms, 432 k-points, 2,420-point k-mesh for the density of states): 39 s on 4 vCPUs (AMD EPYC)."]}}